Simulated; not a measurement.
{"property": "binding energies and charge levels of a defect pair", "host": "SiGe, ordered as zinc blende (the real alloy is random)", "formula": "SiGe", "space_group": "F-43m", "defect": "As on a site of Si next to an interstitial H", "symbol": "As_Si–H_i", "method": "The defects' values and the gaps are calculated by DFT, and not measured. The main ones are the hybrid HSE06's, with r²SCAN's beside them where those were obtained. The program is the DFT code, a plane-wave PAW code, at 420 eV, with one mean-value k-point in each supercell. In every functional the cell is held at r²SCAN's lattice, and the host's sites and the distances between them are r²SCAN's. At each charge r²SCAN relaxed many starts in the small cell (sites, bonds made or broken, spins and random moves), and the best of those in the main cell. HSE06 then relaxed the best few at the charges that might be stable, with further starts where a carrier might settle on one atom. In the main cell the lowest states' energies add r²SCAN's change from that k-point to a 2×2×2 mesh. Charged cells have Kumagai and Oba's correction (Phys. Rev. B 89, 195205), by our own code, with the static permittivity. Band edges are the perfect crystal's in the same functional, a hybrid's from a coarse mesh plus r²SCAN's change to a fine one, and they aren't shifted to the measured gap. As a check of the size, r²SCAN's lowest structures were relaxed again in the large cell. There is no spin–orbit coupling, dispersion term or vibrational energy. Each run's spin is collinear and fixed. Open shells with no net spin were tried only on dangling bonds in a covalent crystal, or where some moments had turned over by themselves. Holes on separate anions were mostly tried only with parallel spins, so their net spin is undecided.", "known_error": "Against 60 measured levels of pairs, most of them in Si and none a deep one in an oxide, this method's HSE06 missed by 0.09 eV on average and by at most 0.42, so close levels or spins may be in the wrong order, and 14 of the 60 came out metastable or at or beyond a band's edge. Against 18 measured binding energies HSE06 missed by 0.21 eV on average and by at most 0.74, nearly always binding too strongly. Other functionals' values weren't checked against measurements. Levels in wide-gap oxides and nitrides are probably less sure, since they move with the share of exact exchange. The large cell moved about 95% of r²SCAN's levels and bindings by 0.09 eV or less, though it tends to move a layered host's further. Searching 61 defects again, with three times the random moves, found a lower state in HSE06 for 5 of them, by 0.2 to 0.5 eV, and at 7 of 183 stable charges.", "definitions": "The two parts are nearest neighbours of their kinds of site, and an interstitial lies beside its partner or on an atom beside it. A binding energy is the separate parts' energy less the pair's, so it's positive where they attract. At a fixed charge the parts share it in the cheapest way that their counted states allow, which may leave a hole (h⁺) or an electron (e⁻) to the crystal. At a given Fermi level each has its own stable charge, and electrons come and go at that level. A neutral defect is the lowest of its neutral state and its charged ones with their carriers given to the crystal, at the band's edge or self-trapped. Each charge has the lowest sites, shape and spin that were found for it, so a level may join states on unlike sites. Levels are thermodynamic. Stable charges, structures and unlabelled values are HSE06's. A level at or just beyond an edge is of a localised state, and may lie inside the real gap, above all where HSE06's is too narrow. Another functional's values are for the same charges, from its own valence band, and may lie outside its own gap. They're left out where no such state was obtained in it, or its lowest isn't counted. A state isn't counted if a carrier has over 30% of its weight spread on the far half of the atoms, so shallow, hydrogen-like levels are missing, and such a donor or acceptor shows as charged across the gap. Nor is one in which the host breaks down at an extreme charge, by joining its anions with more holes than the parts bring or by further atoms leaving their sites, though most that have a milder charge's shape do count, as do most pairs with v_O at +2. Such states weren't searched in full. A state's energy is its cell's less the perfect cell's, with its electrons exchanged at the valence band's top and no reservoir for its atoms. Its nearest atoms are in Å from its middle. An atom's moment is the spin in its share of the cell, which can be a neighbour's dangling bond's. A small v is a vacancy.", "notes_with_values_in_HSE06_unless_they_name_another_method": ["Some of these results are doubtful; see the notes after them."], "band_gap_eV": {"HSE06": 1.1, "r2SCAN": 0.77}, "binding_energies": {"at_fixed_charge": [{"reaction": "As_Si(+1) + H_i(+1) → As_Si–H_i(+2)", "binding_eV": {"HSE06": -0.36, "r2SCAN": -0.35, "r2SCAN_in_the_large_cell": -0.34}}, {"reaction": "As_Si(+1) + H_i(-1) → As_Si–H_i(0)", "binding_eV": {"HSE06": 0.49, "r2SCAN": 0.45, "r2SCAN_in_the_large_cell": 0.44}}], "by_fermi_level_in_HSE06": [{"fermi_level": "the valence band's top", "reaction": "As_Si(+1) + H_i(+1) → As_Si–H_i(+2)", "binding_eV": {"HSE06": -0.36}}, {"fermi_level": "mid-gap", "reaction": "As_Si(+1) + H_i(-1) → As_Si–H_i(0)", "binding_eV": {"HSE06": 0.49}}, {"fermi_level": "the conduction band's bottom", "reaction": "As_Si(+1) + H_i(-1) → As_Si–H_i(0)", "binding_eV": {"HSE06": 0.49}}], "between_neutral_defects_in_HSE06": {"binding_eV": {"HSE06": 1.4}, "with_their_carriers_in_the_crystal": ["As_Si(+1)"]}}, "stable_charges_in_HSE06": [2, 0], "charge_transition_levels": [{"transition": "(+2/0)", "above_valence_band_eV": {"HSE06": 0.07, "r2SCAN": -0.11, "r2SCAN_in_the_large_cell": -0.1}, "below_conduction_band_in_HSE06_eV": 1.03}], "levels_of_metastable_charges_between": [{"transition": "(+2/+1)", "above_valence_band_eV": {"HSE06": 0.4}, "below_conduction_band_in_HSE06_eV": 0.7}], "parts_alone": {"As_Si": {"stable_charges_in_HSE06": [1], "charge_transition_levels": []}, "H_i": {"stable_charges_in_HSE06": [1, -1], "charge_transition_levels": [{"transition": "(+1/-1)", "above_valence_band_eV": {"HSE06": 0.49, "r2SCAN": 0.29, "r2SCAN_in_the_large_cell": 0.29}, "below_conduction_band_in_HSE06_eV": 0.6}], "levels_of_metastable_charges_between": [{"transition": "(+1/0)", "above_valence_band_eV": {"HSE06": 0.8, "r2SCAN": 0.55, "r2SCAN_in_the_large_cell": 0.52}, "below_conduction_band_in_HSE06_eV": 0.3}, {"transition": "(0/-1)", "above_valence_band_eV": {"HSE06": 0.19, "r2SCAN": 0.03, "r2SCAN_in_the_large_cell": 0.06}, "below_conduction_band_in_HSE06_eV": 0.91}]}}, "states": [{"method": "HSE06, with r²SCAN's change to the finer mesh in its energy", "charge": 2, "stable_for_fermi_levels_eV": [0.0, 0.07], "net_spin_μB": 0, "structure": "One As lies on a 4-fold site of Si, with 4 Ge at 2.45 to 2.50 Å and 1 H at 3.01 Å. One H lies between the sites, with 1 Si at 1.58 Å and 1 Ge at 1.67 Å. Those two atoms are 3.01 Å apart. Of the host's other atoms, these have drawn apart: Ge–Si from 2.40 to 3.22 Å.", "energy_eV": {"HSE06": -4235.709}, "of_which_Kumagai_Oba_correction_eV": 0.422, "nearest_atoms": ["As 1.04 -0.28 -1.05", "H -1.04 0.28 1.05", "Si -2.03 -0.49 2.01", "Ge -0.21 1.43 0.18", "Ge 2.45 1.19 -2.47", "Ge -0.48 -1.70 -2.43", "Ge 2.41 -1.70 0.46", "Ge -0.40 -1.72 3.25", "Ge -3.27 -1.71 0.38", "Si 1.06 2.58 1.84", "Ge -3.25 1.15 3.22", "Si -1.87 2.58 -1.08"], "next_state_found": {"method": "HSE06", "higher_by_eV": {"HSE06": 0.43}, "net_spin_μB": 0, "structure": "One As lies 0.42 Å from a 4-fold site of Si, with 1 H at 1.55 Å and 3 Ge at 2.47 to 2.48 Å. One H lies between the sites, with 1 As at 1.55 Å and 1 Ge at 1.83 Å. Those two atoms are 1.55 Å apart."}}, {"method": "HSE06, with r²SCAN's change to the finer mesh in its energy", "charge": 1, "stable_for_fermi_levels_eV": null, "net_spin_μB": 1, "structure": "One As lies on a 4-fold site of Si, with 4 Ge at 2.46 to 2.49 Å and 1 H at 2.60 Å. One H lies between the sites, with 1 Si at 1.57 Å. Those two atoms are 2.60 Å apart. Its largest moments, in μB, are 0.28 on Ge.", "energy_eV": {"HSE06": -4235.311}, "of_which_Kumagai_Oba_correction_eV": 0.106}, {"method": "HSE06, with r²SCAN's change to the finer mesh in its energy", "charge": 0, "stable_for_fermi_levels_eV": [0.07, 1.1], "net_spin_μB": 0, "structure": "One As lies on a 4-fold site of Si, with 4 Ge at 2.46 to 2.97 Å. One H lies between the sites, with 1 Ge at 1.61 Å. Those two atoms are 4.58 Å apart.", "energy_eV": {"HSE06": -4235.574}, "of_which_Kumagai_Oba_correction_eV": 0, "nearest_atoms": ["As -1.33 -1.32 1.32", "H 1.33 1.32 -1.32", "Ge 0.39 0.40 -0.39", "Ge -2.81 -0.03 2.81", "Ge -2.81 -2.80 0.04", "Ge -0.04 -2.80 2.80", "Ge 2.80 -0.03 -2.80", "Ge 2.80 2.81 0.04", "Ge -0.04 2.81 -2.80", "Si 1.43 -1.46 -1.44", "Si 1.43 1.44 1.46", "Si -1.47 1.44 -1.44", "Si 4.13 1.38 -1.37", "Si 1.37 1.38 -4.14", "Si 1.37 4.14 -1.37"], "next_state_found": {"method": "HSE06, with r²SCAN's change to the finer mesh in its energy", "higher_by_eV": {"HSE06": 0.19}, "net_spin_μB": 0, "structure": "One H lies between the sites, with 1 Si at 1.62 Å. One As lies on a 4-fold site of Si, with 4 Ge at 2.46 to 2.49 Å and 1 H at 2.55 Å. Those two atoms are 2.55 Å apart."}}], "search": {"charges_tried": [-2, -1, 0, 1, 2, 3, 4], "r2SCAN_relaxations_in_the_small_cell": 355, "r2SCAN_relaxations_in_the_main_cell": 38, "HSE06_relaxations": 12}, "host_crystal": {"lattice": "relaxed in r²SCAN", "primitive_cell_Å": ["2.7725 -2.7725 0.0000", "-2.7725 0.0000 -2.7724", "2.7725 2.7725 0.0000"], "atoms_Å": ["Ge 2.7725 2.7725 0.0000", "Si 1.3863 -1.3863 -1.3862"], "static_permittivity_in_r2SCAN_xx_yy_zz": [13.0, 13.0, 13.0], "supercells": {"small": {"atoms": 64, "nearest_image_Å": 11.1}, "main": {"atoms": 216, "nearest_image_Å": 16.6, "matrix": [[3, 6, 3], [3, 0, 3], [3, 0, -3]], "k_point": [0.23, -0.23, -0.25]}, "large": {"atoms": 512, "nearest_image_Å": 22.2}}}, "notes_on_the_results": {"notes_with_values_in_HSE06_unless_they_name_another_method": ["As_Si–H_i(0) is metastable: in r²SCAN the same atoms are 0.29 eV lower as another defect, which isn't counted and wasn't itself searched. There: One Ge lies on a 4-fold site of Si, with 1 Si at 2.37 Å, 3 Ge at 2.43 to 2.45 Å and 1 H at 2.71 Å. One Si lies 0.64 Å from a 4-fold site of Ge, with 1 H at 1.53 Å, 2 Si at 2.33 Å, 1 Ge at 2.37 Å and 1 As at 2.87 Å. One As lies on a 4-fold site of Si, with 3 Ge at 2.47 to 2.48 Å and 1 Si at 2.87 Å. One H lies between the sites, with 1 Si at 1.53 Å.", "In r²SCAN, at some Fermi levels, the atoms of As_Si–H_i are lower as another defect of charge 0, which isn't counted. There: One Ge lies on a 4-fold site of Si, with 1 Si at 2.37 Å, 3 Ge at 2.43 to 2.45 Å and 1 H at 2.71 Å. One Si lies 0.64 Å from a 4-fold site of Ge, with 1 H at 1.53 Å, 2 Si at 2.33 Å, 1 Ge at 2.37 Å and 1 As at 2.87 Å. One As lies on a 4-fold site of Si, with 3 Ge at 2.47 to 2.48 Å and 1 Si at 2.87 Å. One H lies between the sites, with 1 Si at 1.53 Å."]}, "run_times": ["search of many r²SCAN relaxations, four at a time, in the small cell, 11 runs (64 to 65 atoms): 665 to 1,831 s each on 16 vCPUs (AMD EPYC, Intel Xeon).", "r²SCAN relaxation, in the main cell, 39 runs: 5 to 12 s each on one H100.", "HSE06 band edges, in the primitive cell (2 atoms): 12 s on 32 vCPUs (AMD EPYC).", "r²SCAN band edges, in the primitive cell, 2 runs (2 atoms): 7 to 19 s each on 32 vCPUs (AMD EPYC).", "HSE06 relaxation, in the main cell, 13 runs: 10 to 33 s each on one H100.", "r²SCAN single point, in the main cell on 2×2×2 k-points, 18 runs: 7 to 14 s each on one H100.", "r²SCAN single point, in the main cell, 8 runs: 4 to 6 s each on one H100.", "r²SCAN relaxation, in the large cell, 3 runs: 13 to 18 s each on one H100."]}